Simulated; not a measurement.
{"formula": "YPd2Bi", "space_group": "Fm-3m", "property": "Seebeck coefficient against doping and temperature", "of": {"carriers": "electrons"}, "method": {"name": "Boltzmann equation at a constant relaxation time, on HSE06's bands with spin–orbit coupling, as our own script fitted them to its levels and r²SCAN's", "program": "The DFT code and BoltzTraP2 26.3.1", "known_error": "In our tests on five undoped semimetals at 300 K, it had the wrong sign in two, and missed the measured coefficients by 8 to 79 μV/K, while it gave another, Fe₂VAl, a false gap of about 1 eV. In later tests with the DFT code on ScAs and WSi₂, whose bands overlap by over 1 eV, it had the right signs, and missed their small coefficients by up to 7 μV/K. Our only test on a doped crystal whose bands overlap by over 0.1 eV in r²SCAN was Cu₃SbSe₄, which is really a semiconductor, and there it missed measured coefficients by up to 370 μV/K."}, "notes": ["Each mass is that of one parabolic band with as many electrons and the same conductivity or Seebeck coefficient. Those are of the electrons alone, and count the undoped crystal's own among them.", "While one sign of carrier conducts, the coefficient depends on how the relaxation time changes with energy, and not on its length. The second set of values has scattering in proportion to the density of states, which in doped crystals missed measurements by more, nearly always falling short, and sometimes had the wrong sign. Among undoped semimetals it had the measured sign in CoSi, NbP, NbAs, TaAs and ScAs, but on r²SCAN's bands not in Fe₂VAl.", "Doping only moves the Fermi level in the static crystal's bands, which is crude at 10²¹ per cm³. Phonon drag and polarons are left out, and whether the crystal can be so doped or so heated isn't calculated."], "caution": "Some of these results are doubtful; see the notes after them.", "values": {"net_doping_per_cm3": [1e+18, 1e+19, 1e+20, 1e+21], "seebeck_coefficient_microvolt_per_K": {"300 K": [6, 5, 2, -21], "600 K": [10, 10, 5, -29], "900 K": [12, 12, 8, -28]}, "seebeck_coefficient_with_scattering_by_density_of_states_microvolt_per_K": {"300 K": [12, 11, 9, -11], "600 K": [24, 24, 20, -12], "900 K": [29, 28, 26, -7]}, "conductivity_over_relaxation_time_1e18_per_ohm_m_s": {"300 K": [120, 120, 110, 140], "600 K": [130, 130, 130, 140], "900 K": [150, 150, 140, 150]}, "undoped_seebeck_coefficient_microvolt_per_K": {"300 K": 6, "600 K": 10, "900 K": 12}, "undoped_seebeck_coefficient_with_scattering_by_density_of_states_microvolt_per_K": {"300 K": 12, "600 K": 24, "900 K": 29}, "undoped_conductivity_over_relaxation_time_1e18_per_ohm_m_s": {"300 K": 120, "600 K": 130, "900 K": 150}, "undoped_carriers_of_each_sign_per_cm3": {"300 K": 4.6e+20, "600 K": 5.2e+20, "900 K": 6.2e+20}, "fermi_level_above_the_conduction_band_bottom_eV": {"300 K": [0.13, 0.13, 0.15, 0.25], "600 K": [0.13, 0.13, 0.14, 0.25], "900 K": [0.13, 0.13, 0.14, 0.24]}, "conductivity_mass_in_electron_masses": {"300 K": [0.39, 0.39, 0.39, 0.35], "600 K": [0.37, 0.37, 0.37, 0.35], "900 K": [0.37, 0.37, 0.36, 0.36]}, "seebeck_mass_in_electron_masses": {"300 K": [1.8, 1.8, 1.8, 2.0], "600 K": [1.8, 1.8, 1.8, 1.8], "900 K": [1.8, 1.8, 1.7, 1.7]}, "highest_power_factor_over_relaxation_time_1e10_W_per_m_K2_s": {"300 K": 5.9, "600 K": 12, "900 K": 12}, "doping_at_that_power_factor_per_cm3": {"300 K": 1e+21, "600 K": 1e+21, "900 K": 1e+21}, "seebeck_coefficient_at_that_power_factor_microvolt_per_K": {"300 K": -21, "600 K": -29, "900 K": -28}, "overlap_of_these_bands_eV": 0.44}, "structure": {"cell": {"a": 6.893}, "sites": [["Y", "4a", 0, 0, 0], ["Pd", "8c", 0.25, 0.25, 0.25], ["Bi", "4b", 0.5, 0.5, 0.5]], "relaxed_in": "r²SCAN", "starting_structure": "a calculated one from the Materials Project"}, "ground_state": {"method": "r²SCAN", "program": "dft", "energy_above_hull_meV_per_atom": 107, "magnetic_order": "none"}, "notes_on_the_results": {"notes": ["The bands are r²SCAN's, corrected by a fit to HSE06's own levels at 76 k-points. Near the edges the fit misses a point that is left out of it by about 16 meV, on average.", "The bands have an overlap of 0.44 eV, against an overlap of 0.53 eV in r²SCAN with spin–orbit coupling. A narrow gap or an overlap can change much with the method, and these results with it.", "Within 0.3 eV of their bottom, the conduction bands have minima at X (3 valleys) and at a point near k = (0.18, 0.18, 0.18) (8 valleys, 0.16 eV higher). Here k is in the reciprocal axes of the conventional cell. Valleys with a barrier of under 15 meV between them count as one.", "BoltzTraP2 interpolated the bands from 619 k-points that symmetry leaves distinct, and misses further points in and around the overlap by about 2 meV.", "If the real crystal has a gap, even HSE06 may leave it too narrow or closed, since the structure was relaxed without one, which can move the bonds that set it.", "The undoped crystal's own electrons and holes change the coefficient by 10 μV/K or more up to 10²¹ per cm³ at 300 K, up to 10²¹ at 600 K and up to 10²¹ at 900 K, and the second set's often at heavier doping and lower temperature too. Those values, of which some even have their sign reversed, hang on the overlap, and on giving electrons and holes the same relaxation time.", "The undoped values hang on the overlap, and the coefficient above all on the assumption that electrons and holes have the same relaxation time.", "The highest power factor is sought among the dopings of 10¹⁷ to 10²¹ per cm³ that give the coefficient the carriers' own sign, and leave the Fermi level within 0.5 eV of the overlap. At 300, 600 and 900 K it is still rising at one of those limits. At 300, 600 and 900 K its coefficient is under 100 μV/K in size, so the carriers' own conduction of heat would leave a poor thermoelectric."]}, "run_times": {"this_property": ["r²SCAN+SOC single point with band energies, 3 runs (4 atoms, 9×9×9 k-mesh): from 14 s (bands at 8 k-points) to 22 s (bands at 33 k-points) on 4 vCPUs (AMD EPYC), summing to 54 s.", "r²SCAN+SOC single point with band energies, 6 runs (4 atoms, 9×9×9 k-mesh): from 10 s (bands at 120 k-points) to 12 s (bands at 128 k-points) on 16 vCPUs (AMD EPYC), summing to 64 s.", "Gaussian-process model of a hybrid's correction to the bands, 4 runs: 2 to 3 s each on 4 vCPUs (Intel Xeon), summing to 11 s.", "HSE06+SOC single point with band energies, 3 runs (4 atoms, 4×4×4 k-mesh, light settings): from 24 s to 26 s (both of those: bands at 20 k-points) on 16 vCPUs (AMD EPYC), summing to 75 s.", "BoltzTraP2, band interpolation and Boltzmann transport (4 atoms, 5 bands, 619 irreducible k-points): 22 s on 4 vCPUs (Intel Xeon).", "BoltzTraP2, band interpolation and search for valleys (4 atoms, 5 bands, 619 irreducible k-points): 27 s on 4 vCPUs (Intel Xeon).", "Together these used 45 vCPU-minutes."]}}